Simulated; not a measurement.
{"formula": "YAuZn2Al", "space_group": "Imm2", "property": "Mössbauer parameters", "of": {"nucleus": "197Au"}, "method": {"name": "r²SCAN", "program": "dft", "known_error": "Those of linear gold(I) were 11 to 38% too small, and those of square-planar gold(III) up to 1.9 mm/s off, most of all where the measured one is near zero."}, "notes": ["Spin–orbit coupling is left out, which can move the gradients at and beside Au. In our tests it moved some heavy elements' by next to nothing, and Bi's in Bi₂Se₃ by over half.", "The line was fitted to shifts from −1.47 to +2.45 mm/s, so one outside that range may be further off."], "structure": {"cell": {"a": 4.087, "b": 4.087, "c": 11.209}, "sites": [["Y", "2a", 0, 0, 0], ["Au", "2a", 0, 0, 0.3846], ["Zn", "2a", 0, 0, 0.6089], ["Zn", "2b", 0, 0.5, 0.2373], ["Al", "2b", 0, 0.5, 0.7454]], "relaxed_in": "r²SCAN", "starting_structure": "a calculated one from the Alexandria database"}, "values": {"sites": {"Au": {"isomer_shift_mm_per_s": null, "quadrupole_splitting_mm_per_s": -0.71, "Vzz_1e21_V_per_m2": -6.21, "asymmetry": 0.73, "Vzz_axis": "along c (towards a neighbouring Zn)"}}}, "ground_state": {"method": "r²SCAN", "program": "dft", "energy_above_hull_meV_per_atom": 39, "magnetic_order": "none"}, "notes_on_the_results": {"notes": ["The parameters are for atoms at rest. Velocities are for the γ ray of 77.3 keV. The splitting has the sign of eQVzz, for the ground level's tabulated quadrupole moment Q of +547 mb (Stone, IAEA, INDC(NDS)-0833, 2021).", "At Au the isomer shift comes out as +5.23 mm/s.", "At Au, a coarser mesh of k-points changes the quadrupole splitting by 0.06 mm/s.", "By Löwdin's projections in the DFT code, Au's d orbitals hold 9.63 electrons, and dxy + dx²−y² − (dxz + dyz)/2 − dz² is 0.00, with z along the axis of Vzz. These counts move charge from anions to cations, so they compare only between sites with like neighbours, and to about 0.03 electron. A positive imbalance makes Vzz more positive, but uneven p orbitals, which aren't counted, often outweigh it.", "The isomer shift is against a source in Pt, from the density at the nucleus by a straight line that is fitted to the measured shifts of 12 sites. It misses those by nearly a fifth of their range, so the shift isn't given as a value."]}, "run_times": {"this_property": ["r²SCAN single point with electric field gradients (5 atoms, 4,000 k-points): 1.9 min on 4 vCPUs (Intel Xeon).", "r²SCAN single point with electric field gradients on a coarser k-mesh as a check (5 atoms, 2,048 k-points): 72 s on 4 vCPUs (Intel Xeon).", "r²SCAN single point (5 atoms, 864 k-points): 20 s on 4 vCPUs (AMD EPYC).", "Together these used 14 vCPU-minutes."]}}